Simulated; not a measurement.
{"formula": "Ge2SeS", "space_group": "Pmc2_1", "property": "point defect", "of": {"defect": "Se vacancy"}, "method": {"name": "HSE06 supercell at one k-point, with the atoms held where r²SCAN+rVV10 left them after a search in PBEsol, and corrected for its size", "program": "VASP 6.6.1, with our DFT code for the band gap and the permittivities, our DFT code for the step to the valence-band top, and pydefect 0.10.1 for the correction", "known_error": "Seven anion vacancies' levels were 0.5 eV from measured ones on average. Any check of this hybrid's levels against measurement, here or in the notes, used r²SCAN's step from the supercell's highest filled level to the valence-band top. None was repeated with the hybrid's own step, which is used here. That step is calculated in our DFT code, and is taken to be the same in VASP."}, "notes": ["Charges from +2 to 0 were calculated, in a supercell of 48 atoms whose images lie 9.7 Å apart. There, at one mean-value k-point, away from Γ, VASP relaxed seven defect structures with PBEsol, and then, with r²SCAN+rVV10, the best at each charge that the defect held. A relaxation stops, often at its first step in the second functional, once it is predicted to gain under 4 meV more in the first or 8 meV in the second, and that gain is counted. One that runs out of steps may have up to 50 meV left. The size correction (after Kumagai and Oba) uses a static permittivity of 17 to 22 by axis.", "The remaining notes are on the crystal's structure and ground state.", "The gap in r²SCAN+rVV10 is typically 20 to 30% too narrow, by our tests."], "caution": "Some of these results are doubtful; see the notes after them.", "values": {"host_band_gap_eV": 1.55, "stable_charges": null, "transition_levels": [{"charges": "+2/0", "above_valence_band_eV": 0.52, "below_conduction_band_eV": 1.03}]}, "structure": {"cell": {"a": 3.703, "b": 4.499, "c": 10.748}, "sites": [["Ge", "2a", 0, 0.1086, 0], ["Ge", "2b", 0.5, 0.3558, 0.2485], ["Se", "2a", 0, 0.2617, 0.7685], ["S", "2b", 0.5, 0.2392, 0.4682]], "relaxed_in": "r²SCAN+rVV10", "starting_structure": "a calculated one from the Materials Project"}, "ground_state": {"method": "r²SCAN+rVV10", "program": "our DFT code", "energy_above_hull_meV_per_atom": 31, "magnetic_order": "none"}, "notes_on_the_results": {"notes": ["VASP then ran HSE06 on three of the defect's structures and on the perfect cell, with the atoms held. Those are the states that were stable in r²SCAN or might become so, and the hybrid hasn't tested any other charge. The valence-band top is the perfect cell's highest level, moved by HSE06's own step from its k-point to the true top, and the gap of 1.6 eV is HSE06's by our DFT code. The step from the perfect cell's highest filled level to the valence-band top is 0.27 eV, by two HSE06 runs in our DFT code on r²SCAN+rVV10's structures: the perfect supercell at its one k-point, and the crystal's own cell on a k-mesh. Having only one k-point shifts that level, usually downwards through the exact exchange, and counting the step from it cancels that error.", "The study in r²SCAN has these doubts. A separate search, for the crystal's doping limits, found this defect lower, with a formation energy at the valence-band top of 2.57 eV at a charge of −1 and 3.67 eV at −2. So which charges are stable isn't settled, nor is any level or energy that this undercuts. The hybrid ran only on its structures, so a level beside a charge of −1 and −2 isn't settled here either.", "As the Fermi level rises through the gap, the defect's charge seems to go from +2 to 0. (+2/0) lies 0.52 eV above the valence-band top and 1.03 eV below the conduction-band bottom. It takes more than one electron at once, but there the charge +1 lies 0.07 eV higher, so near that a negative U isn't shown. No negative state was found to be stable in the gap.", "Counting from the valence-band top, the study from r²SCAN+rVV10's energies, in the same gap, has (+2/+1) at 0.38 eV; (+1/0) at 0.38 eV.", "At a charge of +2, its 3 nearest Ge (at first 2.54 to 2.58 Å away) move by 0.4 to 0.7 Å outwards. At a charge of 0, its 3 nearest Ge (at first 2.54 to 2.58 Å away) move by 0.1 to 0.5 Å inwards.", "No run was made at a negative charge, since the search stops where PBEsol shows no level of the defect's own for more electrons, so such a state isn't ruled out."]}, "run_times": {"this_property": ["Our DFT code, r²SCAN single point, 2 runs (8 atoms): 10 s (60 k-points) and 10 s (210 k-points) on 4 vCPUs (Intel Xeon 6975P-C).", "Our DFT code, r²SCAN single point with band energies, 5 runs (8 atoms): from 6 s (60 k-points, bands at 10 k-points) to 17 s (60 k-points, bands at 84 k-points) on 4 vCPUs, summing to 50 s.", "Our DFT code, HSE06 single point with band energies (8 atoms, 96 k-points, bands at 4 k-points): 69 s on 16 vCPUs (AMD EPYC).", "Our DFT code, r²SCAN DFPT Γ-point phonons, permittivity and Born charges with their ground state (8 atoms, 120 k-points, 360-point k-mesh for the density and further k-points of its own for the field's response): 1.8 min on 16 vCPUs (AMD EPYC).", "pydefect, finite-size charge corrections, 8 runs: 2 to 3 s each on 4 vCPUs (AMD EPYC), summing to 19 s.", "Our DFT code, HSE06 single point of the perfect supercell for the step to the valence-band top (48 atoms, 1 k-point): 8 s on 16 vCPUs (Intel Xeon).", "Our DFT code, HSE06 single point with band edges for the step to the valence-band top (8 atoms, 126 k-points): 11 s on 16 vCPUs (Intel Xeon).", "Its runs, timed or not, include those on the perfect crystal, and the semilocal search for the defect's structures."]}}